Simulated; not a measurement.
{"formula": "Y2Ga2Al", "space_group": "Immm", "property": "plasma frequency and Fermi velocity", "method": {"name": "r²SCAN", "program": "The DFT code and BoltzTraP2 26.3.1", "known_error": "In our tests on 28 metals, its plasma frequencies missed the measured ones by 13% in the median and were mostly too high, most of all in the magnets Fe and FeSn, at 1.7 and 2.6 times the measured."}, "notes": ["BoltzTraP2 interpolated the bands from 818 irreducible k-points. The sums over the Fermi surface are at 300 K, without spin–orbit coupling. The plasma frequency is Drude's, unscreened. All electrons are taken to have one mean free path λ, which isn't calculated. Correlations that make electrons heavier are left out.", "These are the figures of the magnetic order that is given, and can change much with that order."], "caution": "The crystal's structure or ground state is in some doubt; see the notes after the results.", "values": {"plasma_frequency_eV": 4.38, "rms_fermi_velocity_1e5_m_per_s": 5.14, "resistivity_times_mean_free_path_1e-16_ohm_m2": 14.6, "lowest_plasma_frequency_eV": 2.83, "highest_plasma_frequency_eV": 5.1, "resistivity_times_mean_free_path_along_best_axis_1e-16_ohm_m2": 11.1, "resistivity_times_mean_free_path_along_worst_axis_1e-16_ohm_m2": 28.6, "spin_polarisation_of_current_percent": -12}, "structure": {"cell": {"a": 4.105, "b": 5.863, "c": 9.058}, "sites": [["Y", "4i", 0, 0, 0.29], ["Ga", "4g", 0, 0.2774, 0], ["Al", "2b", 0, 0.5, 0.5]], "relaxed_in": "r²SCAN", "starting_structure": "a calculated one from the Alexandria database"}, "ground_state": {"method": "r²SCAN", "program": "dft", "energy_above_hull_meV_per_atom": 53, "magnetic_order": "ferromagnetic"}, "notes_on_the_results": {"notes": ["The plasma frequency is 5.10 eV along a, 4.86 along b and 2.83 along c, with a root mean square of 4.38.", "The resistivity times λ is 11.1 × 10⁻¹⁶ Ω m² along a, 12.3 along b and 28.6 along c, with a harmonic mean of 14.6.", "The mean plasma frequency is 2.91 eV for the majority spin and 3.27 eV for the minority spin, which add in squares. In these sums the two spins have 0.31 and 0.30 states per eV and atom, with root-mean-square velocities of 4.78 and 5.49 × 10⁵ m/s. With one relaxation time, the current's spin polarisation is 12%, in favour of the minority spin.", "The remaining notes are on the crystal's structure and ground state.", "Another structure of this formula, one from Alexandria in space group P4/mbm, lies 50 meV per atom below the crystal.", "DFT often gives a metal weak moments that the real one lacks, so this one's may not be real."]}, "run_times": {"this_property": ["r²SCAN single point with band energies, 5 runs (5 atoms, 864 k-points, spin-polarised): from 8 s (bands at 298 k-points) to 19 s (bands at 320 k-points) on 16 vCPUs, summing to 64 s.", "BoltzTraP2, band interpolation and Boltzmann transport, 3 runs (5 atoms, 8 bands): from 12 s (298 irreducible k-points) to 17 s (120 irreducible k-points) on 4 vCPUs (Intel Xeon), summing to 42 s.", "Together these used 20 vCPU-minutes."]}}